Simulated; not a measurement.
{"formula": "(VO)2P2O7", "space_group": "Pbcn", "property": "altermagnetism and spin splitting", "method": {"name": "r²SCAN+U (U = 1 eV on V)", "program": "dft", "known_error": "Its classing of a given order agreed with a second analysis for all 137 antiferromagnets in our tests, so it is as sure as the calculated order and structure."}, "notes": ["In the calculated order, spins are opposed in all of the V–V pairs at 3.24 Å and in none at 3.72 Å. The real crystal's pattern can be another.", "The remaining notes are on the crystal's structure and ground state.", "The measured crystal that matches it was made under high pressure, and may be only metastable at normal pressure.", "r²SCAN+U can choose the wrong magnetic order, or give one to a crystal that really has none.", "A U can give moments to a compound with one d electron that really has none, as it does the metal SrVO₃, and VO₂, whose ions really pair."], "structure": {"cell": {"a": 8.396, "b": 9.525, "c": 7.448}, "sites": [["V", "8d", 0.1905, 0.0036, 0.0352], ["P", "8d", -0.0023, 0.2993, 0.543], ["O", "4c", 0, 0.6625, 0.25], ["O", "8d", 0.0001, 0.1368, 0.5282], ["O", "8d", 0.1554, 0.3524, 0.0358], ["O", "8d", 0.1446, 0.3641, 0.4626], ["O", "8d", 0.1808, 0.0316, 0.2489]], "relaxed_in": "r²SCAN+U (U = 1 eV on V)", "starting_structure": "a measured one from the Crystallography Open Database"}, "values": {"is_altermagnet": false, "largest_spin_moment_within_a_sphere_μB": 0.73, "best_other_order_less_best_altermagnet_meV_per_magnetic_atom": -3.0}, "ground_state": {"method": "r²SCAN+U", "program": "dft", "energy_above_hull_meV_per_atom": 7, "magnetic_order": "antiferromagnetic"}, "notes_on_the_results": {"notes": ["It isn't an altermagnet, since an inversion takes one spin's atoms to the other's, which makes the two spins' bands the same at every k-point. Of the orders that were searched, the best altermagnet lies 3 meV per V higher. That compares the best order of each sort on the structure and k-points of the search's rougher runs, and so leaves out what each gains by relaxing."]}}